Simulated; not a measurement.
{"formula": "Y3BiO6", "space_group": "R-3", "property": "elastic stiffness", "method": {"name": "r²SCAN, from the stresses under strains of about 1% with the atoms relaxed, at 0 K", "program": "dft", "known_error": "In our tests of r²SCAN on semiconductors and insulators without moments, the bulk modulus was typically 6% from the measured one (167 crystals), and the shear modulus 4%, mostly too high (57)."}, "notes": ["The constants are the independent ones, in Voigt's notation, with x along a and y in the plane of a and b.", "The first three moduli are a polycrystal's, as Hill's means of Reuss's and Voigt's bounds, and they give the sound speeds and the Debye temperature. The hydrostatic bulk modulus is a single crystal's, in the limit of zero pressure. The minimum conductivity is Cahill's estimate of what vibrations alone would carry in the same solid fully disordered, at high temperature, and isn't the crystal's.", "An elastically stable crystal can still have unstable vibrations.", "The values leave out spin–orbit coupling.", "The remaining notes are on the crystal's structure and ground state.", "With spin–orbit coupling a gap in r²SCAN is usually too narrow, so it needn't be nearer the real one than the gap without."], "values": {"bulk_modulus_GPa": 141, "shear_modulus_GPa": 56.0, "young_modulus_GPa": 148, "poisson_ratio": 0.32, "elastically_stable": true, "elastic_constants_GPa": {"C11": 219, "C12": 87.8, "C13": 114, "C33": 199, "C44": 55.6, "C14": 0.1, "C15": 1.9}, "density_g_per_cm3": 6.11, "hydrostatic_bulk_modulus_GPa": 141, "bulk_modulus_bounds_GPa": [141, 141], "shear_modulus_bounds_GPa": [55.3, 56.8], "universal_anisotropy_index": 0.14, "bulk_over_shear_modulus": 2.51, "young_moduli_along_x_y_z_GPa": [151, 151, 115], "linear_compressibilities_along_x_y_z_per_TPa": [2.43, 2.43, 2.25], "longitudinal_sound_speed_km_per_s": 5.94, "transverse_sound_speed_km_per_s": 3.03, "mean_sound_speed_km_per_s": 3.39, "debye_temperature_K": 405, "minimum_lattice_thermal_conductivity_W_per_m_K": 1.1}, "structure": {"cell": {"a": 9.685, "c": 11.482}, "sites": [["Y", "18f", 0.0384, 0.2647, 0.2102], ["Bi", "3a", 0, 0, 0], ["Bi", "3b", 0, 0, 0.5], ["O", "18f", 0.023, 0.2253, 0.4017], ["O", "18f", 0.028, 0.1892, 0.8623]], "relaxed_in": "r²SCAN", "starting_structure": "a calculated one from the Alexandria database"}, "ground_state": {"method": "r²SCAN", "program": "dft", "energy_above_hull_meV_per_atom": 90, "magnetic_order": "none"}, "notes_on_the_results": {"notes": ["The remaining notes are on the crystal's structure and ground state.", "Without spin–orbit coupling, a wide gap in r²SCAN of an oxide of Bi is typically within about 10% of the measured edge of absorption."]}, "run_times": {"this_property": ["r²SCAN relaxation in a fixed cell for the elastic constants, 5 runs (20 atoms, 54 k-points): from 5 s (1 step) to 20 s (4 steps) on 16 vCPUs (AMD EPYC), summing to 66 s."]}}